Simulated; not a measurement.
{"material": "Rh(001) on YF₃(111) (β-YF₃ structure)", "family": "metal films on oxides and halides", "design": {"metal": "Rh(001)", "substrate": "YF3(111)"}, "interface": "Rh(001) on YF₃(111) (β-YF₃ structure)", "metal_structure": "fcc", "model": "A clean film on a clean face, at 0 K. It is strained to a common cell with at least six of its atoms to a layer, and never to a smaller one or a multiple of that, even where the two lattices match, so it usually meets the face at many different sites. The work of adhesion is the work to part them, or twice the metal's surface energy if that is less. The contact angle follows from it by the Young–Dupré equation.", "method": "r²SCAN+rVV10 with PAW at 450 eV, in the DFT code. The learned potential PET-MAD searched for the face's reconstruction and the film's placing, and DFT relaxed the lowest that it found, with the ceramic's lower half held and the film's outer layers rigid. There is no dipole correction. Each material's crystal and surface energy, and an insulator's band edges, were calculated once beforehand, and aren't among this design's timed runs.", "check_against_measurements": {"summary": "The work of adhesion was compared with published wetting, mostly read at second hand (Harding 1970, Ogino 1973, Li 1992, Gladkikh 2015, and others). Nearly all is of liquid drops, whose works were divided by 0.78, the median ratio of the liquids' measured tensions to the calculated surface energies. On 46 pairs, changes were 0.73 J/m² off, against 0.84 for predicting none, but changes of substrate alone were no better than predicting none, and Fe, Co and Ni on silica came out about 1 J/m² too low. So the least change is supported only for a change of metal. A single contact angle, fitted to all pairs, does better, at 0.60. Pairs that reacted in the laboratory were left out, though some are allowed here, such as Ti on MgO. The angle was not scored, and the height and the barrier are unchecked. Three pairs that were found later, on Y₂O₃ and BaTiO₃, were missed by 0.4 to 0.6 J/m², and leave those figures nearly as they are. Only 16 of the listed crystals were compared, so the rest are unchecked, as are films of Sb, Bi and compounds.", "properties": {"work of adhesion": {"bar": "missed, with an error in a change of 0.73 J/m² where at most 0.45 was allowed, and 73% of signs right where 80% were needed", "least_change_taken_as_resolved": "0.8 J/m²"}}, "failed": {"a work of adhesion's change between two substrates": "an error in a change of 0.68 J/m², against a bar of 0.45 and 0.60 for predicting no change"}}, "known_limit": "The work to part is the strained film's, while the metal's surface energy is the unstrained one. The contact angle, the cap on the work of adhesion and any interface energy therefore mix the two, and may be biased where the strain changes the film's area by over 5%, as it does in this cell. The size of that bias wasn't calculated.", "work_of_adhesion_J_per_m2": 0.72, "work_to_part_J_per_m2": 0.72, "work_to_part_before_sides_relax_J_per_m2": 0.89, "work_to_part_by_PET_MAD_J_per_m2": 0.37, "given_back_as_sides_relax_J_per_m2": {"film": 0.02, "ceramic": 0.15}, "contact_angle_degrees": 140, "metal_surface_energy_J_per_m2": 3.08, "ceramic_surface_energy_mean_of_both_faces_J_per_m2": 0.97, "first_layer_above_highest_ceramic_atom_angstrom": 2.12, "first_layer_to_nearest_ceramic_atom": {"Rh–F": {"least_angstrom": 2.15, "mean_angstrom": 2.8, "film_atoms": 9, "film_atoms_near_the_least": 3, "near_means_within_angstrom": 0.35}, "Rh–Y": {"least_angstrom": 3.26, "mean_angstrom": 3.64, "film_atoms": 9, "film_atoms_near_the_least": 4, "near_means_within_angstrom": 0.35}}, "in_the_top_angstrom_of_a_cell_of_the_bare_face": "4 F", "area_angstrom2": 59.5, "film_principal_strains": [-0.0325, -0.0473], "angle_as_laid_between_film_shortest_in_plane_bond_and_face_shortest_repeat_degrees": 0.0, "k_mesh": [4, 3, 1], "electron_barrier_with_HSE06_edges_eV": 4.62, "ceramic_HSE06_gap_on_its_mesh_eV": 10.32, "barrier_range_over_the_middle_atoms_eV": 0.89, "barrier_definition": "The bulk's HSE06 conduction edge, lined up on the electrostatic potential at the slab's middle atoms, less the slab's r²SCAN+rVV10 Fermi level. The range is the span of those atoms' line-ups. That span is between single sites of a thin, relaxed slab, and isn't the mean's error. In 173 test designs the innermost atoms alone moved the mean by at most about 0.25 eV.", "bulk_HSE06_and_r2SCAN_edges_seconds_on_16_CPUs": 31, "crystals": ["YF₃ is indexed in Pnma, with a = 6.364 Å, b = 6.838 Å, c = 4.347 Å, as DFT relaxed it. It started from the Crystallography Open Database's entry 4124705, which PET-MAD relaxed first."], "structure_relaxed_by_PET_MAD": {"cell_angstrom": [[7.707, 0.0, 0.0], [2.452, 7.723, 0.0], [0.0, 0.0, 28.168]], "elements": ["F", "F", "F", "F", "Y", "F", "F", "Y", "Y", "F", "F", "Y", "F", "F", "F", "F", "F", "F", "F", "F", "Y", "F", "F", "Y", "Y", "F", "F", "Y", "F", "F", "F", "F", "F", "F", "F", "F", "Y", "F", "F", "Y", "Y", "F", "F", "Y", "F", "F", "F", "F", "Rh", "Rh", "Rh", "Rh", "Rh", "Rh", "Rh", "Rh", "Rh", "Rh", "Rh", "Rh", "Rh", "Rh", "Rh", "Rh", "Rh", "Rh", "Rh", "Rh", "Rh", "Rh", "Rh", "Rh", "Rh", "Rh", "Rh", "Rh", "Rh", "Rh", "Rh", "Rh", "Rh", "Rh", "Rh", "Rh"], "positions_angstrom": [[6.72, 6.795, 5.5], [1.054, 1.328, 5.818], [6.737, 3.662, 6.091], [4.523, 5.338, 6.112], [4.762, 7.451, 6.529], [2.615, 3.462, 6.693], [4.141, 1.261, 6.56], [8.161, 7.324, 7.004], [4.776, 3.373, 7.166], [6.476, 1.601, 7.388], [2.681, 6.955, 7.369], [8.327, 2.959, 7.475], [8.568, 5.274, 7.773], [6.22, 6.739, 8.098], [2.011, 1.221, 8.188], [6.459, 3.982, 8.595], [4.11, 4.926, 8.676], [8.524, 7.484, 9.17], [4.42, 2.166, 9.217], [1.962, 3.548, 9.325], [2.243, 5.787, 9.659], [7.787, 1.859, 9.786], [4.093, 7.111, 9.885], [5.788, 5.578, 10.058], [2.263, 1.565, 10.387], [6.43, 7.754, 10.617], [7.996, 5.279, 10.7], [5.823, 1.396, 10.786], [6.12, 3.596, 11.161], [3.666, 4.969, 11.295], [9.659, 7.368, 11.344], [3.961, 2.264, 11.79], [1.612, 3.153, 11.94], [6.062, 5.889, 12.312], [1.85, 0.375, 12.352], [7.178, 1.878, 12.722], [7.472, 4.156, 12.953], [5.355, 0.173, 13.11], [9.338, 5.489, 13.124], [3.344, 3.83, 13.328], [9.985, 7.546, 13.526], [3.937, 5.99, 14.0], [5.484, 3.718, 13.817], [5.789, 7.45, 13.948], [3.6, 1.876, 14.323], [1.338, 3.467, 14.495], [7.086, 5.724, 14.6], [1.38, 0.689, 14.76], [6.75, 3.408, 16.891], [9.343, 3.482, 16.794], [9.303, 6.047, 16.867], [9.234, 8.58, 16.861], [11.915, 3.436, 16.882], [11.837, 5.992, 16.867], [11.834, 8.605, 16.888], [6.704, 6.011, 16.83], [14.418, 8.582, 16.881], [5.494, 2.154, 18.833], [8.062, 2.155, 18.8], [8.022, 4.718, 18.797], [7.977, 7.295, 18.801], [10.615, 2.143, 18.786], [10.58, 4.71, 18.798], [10.552, 7.296, 18.812], [13.16, 4.728, 18.801], [13.128, 7.29, 18.789], [6.756, 3.437, 20.774], [9.325, 3.437, 20.774], [9.286, 6.011, 20.774], [9.246, 8.586, 20.774], [11.894, 3.437, 20.774], [11.855, 6.011, 20.774], [11.816, 8.586, 20.774], [6.717, 6.011, 20.774], [14.385, 8.586, 20.774], [5.491, 2.15, 22.668], [8.06, 2.15, 22.668], [8.021, 4.724, 22.668], [7.982, 7.299, 22.668], [10.629, 2.15, 22.668], [10.59, 4.724, 22.668], [10.551, 7.299, 22.668], [13.159, 4.724, 22.668], [13.12, 7.299, 22.668]]}, "structure_relaxed_by_DFT": {"cell_angstrom": [[7.707, 0.0, 0.0], [2.452, 7.723, 0.0], [0.0, 0.0, 28.168]], "elements": ["F", "F", "F", "F", "Y", "F", "F", "Y", "Y", "F", "F", "Y", "F", "F", "F", "F", "F", "F", "F", "F", "Y", "F", "F", "Y", "Y", "F", "F", "Y", "F", "F", "F", "F", "F", "F", "F", "F", "Y", "F", "F", "Y", "Y", "F", "F", "Y", "F", "F", "F", "F", "Rh", "Rh", "Rh", "Rh", "Rh", "Rh", "Rh", "Rh", "Rh", "Rh", "Rh", "Rh", "Rh", "Rh", "Rh", "Rh", "Rh", "Rh", "Rh", "Rh", "Rh", "Rh", "Rh", "Rh", "Rh", "Rh", "Rh", "Rh", "Rh", "Rh", "Rh", "Rh", "Rh", "Rh", "Rh", "Rh"], "positions_angstrom": [[6.72, 6.795, 5.5], [1.054, 1.328, 5.818], [6.737, 3.662, 6.091], [4.523, 5.338, 6.112], [4.762, 7.451, 6.529], [2.615, 3.462, 6.693], [4.141, 1.261, 6.56], [8.161, 7.324, 7.004], [4.776, 3.373, 7.166], [6.476, 1.601, 7.388], [2.681, 6.955, 7.369], [8.327, 2.959, 7.475], [8.568, 5.274, 7.773], [6.22, 6.739, 8.098], [2.011, 1.221, 8.188], [6.459, 3.982, 8.595], [4.11, 4.926, 8.676], [8.524, 7.484, 9.17], [4.42, 2.166, 9.217], [1.962, 3.548, 9.325], [2.243, 5.787, 9.659], [7.787, 1.859, 9.786], [4.093, 7.111, 9.885], [5.788, 5.578, 10.058], [2.266, 1.57, 10.392], [6.422, 7.758, 10.588], [7.998, 5.288, 10.678], [5.823, 1.377, 10.826], [6.132, 3.592, 11.144], [3.68, 4.964, 11.265], [9.691, 7.371, 11.337], [3.96, 2.281, 11.768], [1.624, 3.178, 11.925], [6.072, 5.896, 12.28], [1.861, 0.408, 12.326], [7.204, 1.895, 12.715], [7.492, 4.176, 12.929], [5.357, 0.212, 12.964], [9.357, 5.51, 13.089], [3.362, 3.86, 13.316], [9.986, 7.57, 13.546], [3.959, 6.03, 13.949], [5.506, 3.753, 13.782], [5.815, 7.482, 13.906], [3.646, 1.899, 14.278], [1.366, 3.495, 14.476], [7.13, 5.779, 14.546], [1.427, 0.742, 14.708], [6.72, 3.402, 16.864], [9.303, 3.466, 16.758], [9.309, 6.036, 16.846], [9.21, 8.572, 16.83], [11.879, 3.436, 16.855], [11.851, 5.984, 16.852], [11.801, 8.581, 16.844], [6.714, 6.0, 16.785], [14.388, 8.574, 16.858], [5.477, 2.148, 18.798], [8.044, 2.146, 18.766], [8.014, 4.71, 18.766], [7.97, 7.286, 18.773], [10.602, 2.141, 18.758], [10.572, 4.708, 18.769], [10.54, 7.291, 18.784], [13.154, 4.724, 18.773], [13.117, 7.291, 18.76], [6.744, 3.429, 20.749], [9.313, 3.429, 20.749], [9.274, 6.004, 20.749], [9.235, 8.578, 20.749], [11.882, 3.429, 20.749], [11.843, 6.004, 20.749], [11.804, 8.578, 20.749], [6.705, 6.004, 20.749], [14.373, 8.578, 20.749], [5.479, 2.142, 22.643], [8.048, 2.142, 22.643], [8.009, 4.716, 22.643], [7.97, 7.291, 22.643], [10.617, 2.142, 22.643], [10.578, 4.716, 22.643], [10.539, 7.291, 22.643], [13.147, 4.716, 22.643], [13.108, 7.291, 22.643]]}, "run_times": ["search of a film's placings with PET-MAD (84 atoms): 47 s on 16 vCPUs (AMD EPYC).", "r²SCAN+rVV10 relaxation of a slab, 5 runs (36 to 84 atoms): 39 to 129 s each on 16 vCPUs (AMD EPYC).", "r²SCAN+rVV10 levels of a slab (84 atoms): 47 s on 16 vCPUs (AMD EPYC)."]}